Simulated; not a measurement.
{"subject": "A step of wet etching: the Zr–O bond of Zr(OH)₃–OZr(OH)₃, attacked in water by HF, with 6 further water molecules", "context": "The cluster is a free molecule that stands for one site of ZrO₂, with no lattice to hold it. A metal starts with at most four neighbours here, fewer than it has in many solids, and so may react far more easily than its film. Its levels include its uptake of water, which is taken to be fast, so they aren't like for like with a nonmetal's. It can take up only the case's own few waters, which it shares with any second metal, so it may still have too few. The etchant is met in dilute HF. Clusters and etchants are crossed systematically, so this needn't be a workable etch, and one step's rate isn't a film's etch rate.", "cluster_smiles": "[OH][Zr]([OH])([OH])[O:2][Zr:1]([OH])([OH])[OH]", "etchant_smiles": "[FH:3]", "numbered_atoms": "1 is the centre, 2 leaves it, and 3 or an atom like it attacks. Protons on N, O, S and halogens are free to move, so the names are of the starting forms.", "total_charge": 0, "method": {"search": "A learned potential (OrbMol-v2), with a correction for the solvent that we fitted to DFT, searched at random for the complexes, intermediates and saddles, with protons passing directly or by way of the other molecules. It kept only paths on which the named etchant breaks the named bond, though a water may bind the centre too, and which leave the cluster's other bonds whole. So an attack by another of the molecules, on another bond or on a capping group may be faster. It also left out structures with a further bridge to a metal, which can be much lower. Most of that search ran on a quicker network that we taught to copy the potential, which then refined the lowest. A second search tried more of the waters on each metal, and other ways of sharing them and their protons, at the minima and saddles of the likelier paths, and a third did so again at those that then seemed to decide the barrier. DFT converged those that seemed clearly lower, and ωB97M-V chose among them. B3LYP-D4 binds each of a metal's ligands about 10 kJ/mol more weakly than ωB97M-V. That, and its liking for H₃O⁺, were then allowed for in choosing those forms, the paths and the side wells. All structures are closed shells, so no path by way of radicals, or of the solid's own electrons and holes, was searched.", "structures_and_vibrations": "B3LYP-D4 in PySCF, in a C-PCM continuum of water with SMD's radii (but at least 2 Å for metals), then converged the lowest candidates, followed each saddle downhill to both its ends by relaxations in short steps, and gave the vibrations, by differences of its forces. Its basis is def2-SVP on H to F, and def2-TZVP on heavier atoms without the main groups' f functions, with diffuse functions on N, chalcogens and halogens. Every structure, vibration and energy here is from DFT or beyond. ", "energies": "Final energies are single points by PySCF, in the def2-TZVPD basis with density fitting, in SMD's continuum of water at 25 °C, with SMD18's radii for Br and I and at least 2 Å for each metal. Elements past Kr have def2's scalar-relativistic core potentials, and there is no other relativity, no spin–orbit coupling and no counterpoise correction. The second continuum is C-PCM, with 1.2 times the van der Waals radii (1.32 Å for H, and at least 2.4 Å for metals) and no surface tensions. The values in a vacuum are on the same structures. There most ions with two or more negative charges don't bind their last electrons, which only the basis holds in. CCSD(T) is a composite estimate of its basis limit in a vacuum, with ωB97M-V's solvation energy added: Hartree–Fock in quadruple zeta, MP2's correlation extrapolated from triple and quadruple zeta (both by PySCF), and Psi4's DLPNO-CCSD(T) less its local MP2 in triple zeta, with its normal cut-offs, but for a tight one on pairs and looser ones on triples. The bases are jun-cc-pV(n+d)Z for H, B to F and Al to Cl, cc-pwCVnZ for the d block, and aug-cc-pwCVnZ less its highest diffuse shell for the heavier p block, with core potentials from Cu on. The d block's outer cores and the heavier p block's d shells are correlated, and other cores are frozen. On 14 small reactions of ours, the local approximation was 0.014 eV (0.6% of their mean size) from canonical CCSD(T) on average, and at most 0.04 eV (3%), and bound every complex a little too weakly.", "charges_and_bond_orders": "Charges, Wiberg's bond orders (both in intrinsic atomic orbitals) and frontier levels are ωB97M-V's in SMD. Atoms are numbered by their lines in that point's own structure, and angles are in degrees.", "free_energies": "A free energy adds to each method's energy the zero-point and thermal terms of a rigid rotor and harmonic oscillator, with Grimme's free-rotor entropy for soft modes, at 1 mol/L. Each state is the lowest arrangement that was found for it, with no symmetry number or entropy of conformers, so values are for one bond. Changes of conformer and of hydrogen bonds, the moves of protons away from an intermediate's centre or within the reactants' and products' complexes, and a metal's uptake of water are all taken to be fast.", "barriers_and_rates": "The barrier is the largest rise in free energy along the path, from the separate reactants, their complex, or any intermediate that is reached before that rise's top. B3LYP-D4, with estimated thermal terms, judges which minima off the path are so reached. But where such a minimum seemed deep enough to raise the barrier, and its way in lay within about 30 kJ/mol of that top, ωB97M-V at 25 °C settles it for all methods. Every method's barrier is along the path that is lowest by ωB97M-V, which needn't be its own lowest. Rates are Eyring's, with no tunnelling or recrossing. The continuum is that of pure water at 25 °C at every temperature, which is a rough stand-in for a hot or concentrated bath, and its own entropy is counted in the energy. Bringing molecules together costs a gas's entropy here, so a barrier from the separate reactants probably grows too fast with temperature, by roughly 15 kJ/mol in 100 K, and these rates give no reliable activation energy."}, "known_errors": "These calculations missed their check against measurements, in every method. On 31 measured rates of molecules in water, ωB97M-V's barriers are 13 kJ/mol (17%) off on average, which is over a hundredfold in rate. It orders 49 of 53 clearly different pairs of molecules' rates rightly, but its differences are about as far off as the measured ones are large. Against 19 etch rates of Si, Ge and their compounds, each taken as one site's barrier, it's 27 kJ/mol (30%) off, and orders only 16 of 21 clear pairs rightly, so it doesn't predict selectivities. Its 22 activation energies are 30 kJ/mol (51%) too low on average. No molecule tested an oxidation, fluoride's attack on Si, or any bond of Si or Ge but Si–O, and nothing tested HfO₂, ZrO₂, a low-k film or any III–V compound but AlN. For metals, ωB97M-V's barriers are 15 kJ/mol (29%) too low on average for eight exchanges on dissolved Al and Ga. Against nine etch rates of metals' oxides they are 44 (54%) too low, and order only 8 of 14 clear pairs rightly. In our own tests, three new searches in place of the one, with an earlier and less thorough way of following them up, moved 102 barriers by 4 kJ/mol (6%) on average, 13 of them by over 10, and by at most 26. Converging and vibrating the structures again in a triple-zeta basis on every atom moved 21 smaller cases' barriers by 1.2 kJ/mol (1.4%) on average, and by at most 4. The forces leave out the grid's response. Adding it, on a finer grid, moved 34 structures' free energies by 0.3 kJ/mol on average (0.4% of a typical barrier), and by at most 3.", "separate_reactants": {"about": "The zero of every level is the cluster alone at 1 mol/L, and the etchant together with its waters at 1 mol/L, each in the continuum. Its metal has taken up no more water there, so the other levels include any that it then binds.", "cluster": {"centre": "Zr6", "centre's_charge": 1.84, "centre's_neighbours": [{"atoms": "Zr6–O5", "group": "O(Zr), which leaves", "length_ang": 1.965, "bond_order": 0.93, "charge": -0.84, "hydrogen_bonds_accepted": 0}, {"atoms": "Zr6–O7", "group": "OH", "length_ang": 2.01, "bond_order": 0.8, "charge": -0.86, "hydrogen_bonds_accepted": 1, "angle_from_the_leaving_atom": 103}, {"atoms": "Zr6–O8", "group": "OH", "length_ang": 1.994, "bond_order": 0.86, "charge": -0.87, "hydrogen_bonds_accepted": 0, "angle_from_the_leaving_atom": 111}, {"atoms": "Zr6–O9", "group": "OH", "length_ang": 1.986, "bond_order": 0.89, "charge": -0.86, "hydrogen_bonds_accepted": 0, "angle_from_the_leaving_atom": 114}], "highest_filled_eV": -10.892, "lowest_empty_eV": 0.507}, "etchant_with_its_waters": {"molecules": "HF + 6 H₂O", "highest_filled_eV": -11.589}}, "mechanism": "binding first: the metal takes a new group, beside its waters or in place of one, and the bond breaks afterwards", "lowest_path_found": [{"point": "the reactants' complex", "molecules": "Zr₂H₁₅O₁₁⁺ + F⁻ + 2 H₂O", "free_energy_at_25_C_kJ_per_mol": {"ωB97M-V": -113.0, "PBE0-D3(BJ)": -79.5, "r²SCAN-D4": -103.9, "LC-ωPBE-D3(BJ)": -105.2, "ωB97M-V in C-PCM": -151.9}, "energy_without_thermal_terms_by_ωB97M-V_kJ_per_mol": -202.3, "centre": "Zr6", "centre's_charge": 1.73, "centre's_neighbours": [{"atoms": "Zr6–O5", "group": "OH(Zr), which leaves", "length_ang": 2.138, "bond_order": 0.49, "charge": -0.81, "hydrogen_bonds_accepted": 0}, {"atoms": "Zr6–O7", "group": "OH", "length_ang": 2.057, "bond_order": 0.7, "charge": -0.85, "hydrogen_bonds_accepted": 1, "angle_from_the_leaving_atom": 87}, {"atoms": "Zr6–O8", "group": "OH", "length_ang": 1.985, "bond_order": 0.93, "charge": -0.83, "hydrogen_bonds_accepted": 0, "angle_from_the_leaving_atom": 160}, {"atoms": "Zr6–O9", "group": "OH", "length_ang": 1.993, "bond_order": 0.88, "charge": -0.87, "hydrogen_bonds_accepted": 0, "angle_from_the_leaving_atom": 93}, {"atoms": "Zr6–O11", "group": "OH₂", "length_ang": 2.366, "bond_order": 0.28, "charge": -0.74, "hydrogen_bonds_accepted": 0, "angle_from_the_leaving_atom": 78}, {"atoms": "Zr6–O14", "group": "OH₂", "length_ang": 2.304, "bond_order": 0.32, "charge": -0.73, "hydrogen_bonds_accepted": 0, "angle_from_the_leaving_atom": 79}]}, {"point": "saddle 1", "what": "Between the two ends of its descents, Zr6–F10 forms.", "unstable_mode_per_cm": "304i", "that_mode_mostly_changes": ["Zr6–F10"], "free_energy_at_25_C_kJ_per_mol": {"ωB97M-V": -82.8, "PBE0-D3(BJ)": -45.9, "r²SCAN-D4": -75.3, "LC-ωPBE-D3(BJ)": -71.6, "ωB97M-V in C-PCM": -122.1}, "energy_without_thermal_terms_by_ωB97M-V_kJ_per_mol": -173.2, "centre": "Zr6", "centre's_charge": 1.71, "centre's_neighbours": [{"atoms": "Zr6–O5", "group": "O(Zr), which leaves", "length_ang": 1.998, "bond_order": 0.81, "charge": -0.82, "hydrogen_bonds_accepted": 0}, {"atoms": "Zr6–O7", "group": "OH₂", "length_ang": 2.272, "bond_order": 0.36, "charge": -0.71, "hydrogen_bonds_accepted": 0, "angle_from_the_leaving_atom": 92}, {"atoms": "Zr6–O8", "group": "OH₂", "length_ang": 2.371, "bond_order": 0.28, "charge": -0.75, "hydrogen_bonds_accepted": 0, "angle_from_the_leaving_atom": 83}, {"atoms": "Zr6–O9", "group": "OH₂", "length_ang": 2.296, "bond_order": 0.34, "charge": -0.74, "hydrogen_bonds_accepted": 0, "angle_from_the_leaving_atom": 84}, {"atoms": "Zr6–F10", "group": "F", "length_ang": 2.76, "bond_order": 0.12, "charge": -0.69, "hydrogen_bonds_accepted": 3, "angle_from_the_leaving_atom": 83}, {"atoms": "Zr6–O11", "group": "OH", "length_ang": 2.023, "bond_order": 0.81, "charge": -0.88, "hydrogen_bonds_accepted": 0, "angle_from_the_leaving_atom": 158}, {"atoms": "Zr6–O12", "group": "OH", "length_ang": 2.004, "bond_order": 0.87, "charge": -0.85, "hydrogen_bonds_accepted": 0, "angle_from_the_leaving_atom": 101}]}, {"point": "intermediate 1", "what": "an intermediate with the bond whole, and a new group other than water on the metal", "molecules": "Zr₂H₁₃O₁₀F + 3 H₂O", "free_energy_at_25_C_kJ_per_mol": {"ωB97M-V": -138.5, "PBE0-D3(BJ)": -102.4, "r²SCAN-D4": -126.1, "LC-ωPBE-D3(BJ)": -128.7, "ωB97M-V in C-PCM": -193.0}, "energy_without_thermal_terms_by_ωB97M-V_kJ_per_mol": -225.4, "centre": "Zr6", "centre's_charge": 1.74, "centre's_neighbours": [{"atoms": "Zr6–O5", "group": "O(Zr), which leaves", "length_ang": 1.967, "bond_order": 0.9, "charge": -0.85, "hydrogen_bonds_accepted": 0}, {"atoms": "Zr6–O7", "group": "OH", "length_ang": 2.059, "bond_order": 0.7, "charge": -0.85, "hydrogen_bonds_accepted": 1, "angle_from_the_leaving_atom": 95}, {"atoms": "Zr6–O8", "group": "OH", "length_ang": 2.045, "bond_order": 0.74, "charge": -0.85, "hydrogen_bonds_accepted": 1, "angle_from_the_leaving_atom": 93}, {"atoms": "Zr6–O9", "group": "OH₂", "length_ang": 2.302, "bond_order": 0.33, "charge": -0.74, "hydrogen_bonds_accepted": 0, "angle_from_the_leaving_atom": 84}, {"atoms": "Zr6–F10", "group": "F", "length_ang": 2.047, "bond_order": 0.58, "charge": -0.63, "hydrogen_bonds_accepted": 0, "angle_from_the_leaving_atom": 163}, {"atoms": "Zr6–O11", "group": "OH₂", "length_ang": 2.328, "bond_order": 0.3, "charge": -0.75, "hydrogen_bonds_accepted": 0, "angle_from_the_leaving_atom": 87}]}, {"point": "saddle 2", "what": "Between the two ends of its descents, H24 moves from O13 to O5 and H29 moves from O3 to O13.", "unstable_mode_per_cm": "517i", "that_mode_mostly_changes": ["O13–H24", "O5–H24"], "free_energy_at_25_C_kJ_per_mol": {"ωB97M-V": -108.2, "PBE0-D3(BJ)": -82.7, "r²SCAN-D4": -111.0, "LC-ωPBE-D3(BJ)": -105.8, "ωB97M-V in C-PCM": -150.5}, "energy_without_thermal_terms_by_ωB97M-V_kJ_per_mol": -189.6, "centre": "Zr6", "centre's_charge": 1.75, "centre's_neighbours": [{"atoms": "Zr6–O5", "group": "OH(Zr), which leaves", "length_ang": 2.101, "bond_order": 0.57, "charge": -0.85, "hydrogen_bonds_accepted": 0}, {"atoms": "Zr6–O7", "group": "OH₂", "length_ang": 2.313, "bond_order": 0.3, "charge": -0.74, "hydrogen_bonds_accepted": 0, "angle_from_the_leaving_atom": 86}, {"atoms": "Zr6–O8", "group": "OH", "length_ang": 2.003, "bond_order": 0.87, "charge": -0.85, "hydrogen_bonds_accepted": 0, "angle_from_the_leaving_atom": 162}, {"atoms": "Zr6–O9", "group": "OH", "length_ang": 2.004, "bond_order": 0.86, "charge": -0.86, "hydrogen_bonds_accepted": 0, "angle_from_the_leaving_atom": 94}, {"atoms": "Zr6–F10", "group": "F", "length_ang": 2.023, "bond_order": 0.6, "charge": -0.58, "hydrogen_bonds_accepted": 1, "angle_from_the_leaving_atom": 93}, {"atoms": "Zr6–O11", "group": "OH₂", "length_ang": 2.272, "bond_order": 0.35, "charge": -0.73, "hydrogen_bonds_accepted": 0, "angle_from_the_leaving_atom": 80}], "other_changing_bonds": [{"atoms": "O3–H29", "length_ang": 1.032, "bond_order": 0.64}, {"atoms": "O5–H24", "length_ang": 1.131, "bond_order": 0.49}, {"atoms": "O13–H24", "length_ang": 1.319, "bond_order": 0.34}, {"atoms": "O13–H29", "length_ang": 1.519, "bond_order": 0.2}]}, {"point": "intermediate 2", "what": "an intermediate with the bond whole, and a new group other than water on the metal", "molecules": "Zr₂H₁₃O₁₀F + 3 H₂O", "free_energy_at_25_C_kJ_per_mol": {"ωB97M-V": -140.1, "PBE0-D3(BJ)": -105.0, "r²SCAN-D4": -129.9, "LC-ωPBE-D3(BJ)": -134.1, "ωB97M-V in C-PCM": -183.1}, "energy_without_thermal_terms_by_ωB97M-V_kJ_per_mol": -227.1, "centre": "Zr6", "centre's_charge": 1.77, "centre's_neighbours": [{"atoms": "Zr6–O5", "group": "OH(Zr), which leaves", "length_ang": 2.154, "bond_order": 0.48, "charge": -0.83, "hydrogen_bonds_accepted": 0}, {"atoms": "Zr6–O7", "group": "OH₂", "length_ang": 2.332, "bond_order": 0.3, "charge": -0.73, "hydrogen_bonds_accepted": 0, "angle_from_the_leaving_atom": 85}, {"atoms": "Zr6–O8", "group": "OH", "length_ang": 2.021, "bond_order": 0.82, "charge": -0.88, "hydrogen_bonds_accepted": 0, "angle_from_the_leaving_atom": 94}, {"atoms": "Zr6–O9", "group": "OH", "length_ang": 2.037, "bond_order": 0.76, "charge": -0.83, "hydrogen_bonds_accepted": 1, "angle_from_the_leaving_atom": 97}, {"atoms": "Zr6–F10", "group": "F", "length_ang": 2.017, "bond_order": 0.63, "charge": -0.61, "hydrogen_bonds_accepted": 0, "angle_from_the_leaving_atom": 163}, {"atoms": "Zr6–O11", "group": "OH", "length_ang": 2.137, "bond_order": 0.53, "charge": -0.85, "hydrogen_bonds_accepted": 2, "angle_from_the_leaving_atom": 82}]}, {"point": "saddle 3", "what": "Between the two ends of its descents, H24 moves from O13 to O5 and H29 moves from O3 to O13.", "unstable_mode_per_cm": "694i", "that_mode_mostly_changes": ["O5–H24", "O13–H24"], "free_energy_at_25_C_kJ_per_mol": {"ωB97M-V": -93.8, "PBE0-D3(BJ)": -67.8, "r²SCAN-D4": -95.6, "LC-ωPBE-D3(BJ)": -91.2, "ωB97M-V in C-PCM": -130.4}, "energy_without_thermal_terms_by_ωB97M-V_kJ_per_mol": -175.8, "centre": "Zr6", "centre's_charge": 1.78, "centre's_neighbours": [{"atoms": "Zr6–O5", "group": "OH(Zr), which leaves", "length_ang": 2.297, "bond_order": 0.32, "charge": -0.76, "hydrogen_bonds_accepted": 1}, {"atoms": "Zr6–O7", "group": "OH₂", "length_ang": 2.295, "bond_order": 0.32, "charge": -0.74, "hydrogen_bonds_accepted": 0, "angle_from_the_leaving_atom": 77}, {"atoms": "Zr6–O8", "group": "OH", "length_ang": 1.988, "bond_order": 0.91, "charge": -0.84, "hydrogen_bonds_accepted": 0, "angle_from_the_leaving_atom": 162}, {"atoms": "Zr6–O9", "group": "OH", "length_ang": 2.047, "bond_order": 0.74, "charge": -0.84, "hydrogen_bonds_accepted": 1, "angle_from_the_leaving_atom": 96}, {"atoms": "Zr6–F10", "group": "F", "length_ang": 2.033, "bond_order": 0.6, "charge": -0.62, "hydrogen_bonds_accepted": 0, "angle_from_the_leaving_atom": 79}, {"atoms": "Zr6–O11", "group": "OH", "length_ang": 2.071, "bond_order": 0.65, "charge": -0.86, "hydrogen_bonds_accepted": 1, "angle_from_the_leaving_atom": 85}], "other_changing_bonds": [{"atoms": "O3–H29", "length_ang": 1.631, "bond_order": 0.15}, {"atoms": "O5–H24", "length_ang": 1.226, "bond_order": 0.4}, {"atoms": "O13–H24", "length_ang": 1.201, "bond_order": 0.43}]}, {"point": "intermediate 3", "what": "an intermediate with the bond whole, and a new group other than water on the metal", "molecules": "Zr₂H₁₃O₁₀F + 3 H₂O", "free_energy_at_25_C_kJ_per_mol": {"ωB97M-V": -101.4, "PBE0-D3(BJ)": -70.3, "r²SCAN-D4": -97.5, "LC-ωPBE-D3(BJ)": -94.3, "ωB97M-V in C-PCM": -132.6}, "energy_without_thermal_terms_by_ωB97M-V_kJ_per_mol": -192.5, "centre": "Zr6", "centre's_charge": 1.77, "centre's_neighbours": [{"atoms": "Zr6–O5", "group": "OH₂(Zr), which leaves", "length_ang": 2.452, "bond_order": 0.22, "charge": -0.69, "hydrogen_bonds_accepted": 0}, {"atoms": "Zr6–O7", "group": "OH₂", "length_ang": 2.268, "bond_order": 0.35, "charge": -0.74, "hydrogen_bonds_accepted": 0, "angle_from_the_leaving_atom": 75}, {"atoms": "Zr6–O8", "group": "OH", "length_ang": 2.064, "bond_order": 0.68, "charge": -0.85, "hydrogen_bonds_accepted": 1, "angle_from_the_leaving_atom": 92}, {"atoms": "Zr6–O9", "group": "OH", "length_ang": 1.995, "bond_order": 0.88, "charge": -0.86, "hydrogen_bonds_accepted": 0, "angle_from_the_leaving_atom": 81}, {"atoms": "Zr6–F10", "group": "F", "length_ang": 2.053, "bond_order": 0.55, "charge": -0.6, "hydrogen_bonds_accepted": 1, "angle_from_the_leaving_atom": 81}, {"atoms": "Zr6–O11", "group": "OH", "length_ang": 1.999, "bond_order": 0.89, "charge": -0.85, "hydrogen_bonds_accepted": 0, "angle_from_the_leaving_atom": 172}]}, {"point": "saddle 4", "what": "Between the two ends of its descents, Zr6–O5 breaks.", "unstable_mode_per_cm": "24i", "that_mode_mostly_changes": ["O5–Zr6"], "free_energy_at_25_C_kJ_per_mol": {"ωB97M-V": -93.7, "PBE0-D3(BJ)": -66.5, "r²SCAN-D4": -89.4, "LC-ωPBE-D3(BJ)": -87.7, "ωB97M-V in C-PCM": -126.4}, "energy_without_thermal_terms_by_ωB97M-V_kJ_per_mol": -178.8, "centre": "Zr6", "centre's_charge": 1.82, "centre's_neighbours": [{"atoms": "Zr6–O5", "group": "OH₂(Zr), which leaves", "length_ang": 3.342, "bond_order": 0.04, "charge": -0.72, "hydrogen_bonds_accepted": 0}, {"atoms": "Zr6–O7", "group": "OH", "length_ang": 2.053, "bond_order": 0.71, "charge": -0.86, "hydrogen_bonds_accepted": 1, "angle_from_the_leaving_atom": 72}, {"atoms": "Zr6–O8", "group": "OH", "length_ang": 2.08, "bond_order": 0.63, "charge": -0.85, "hydrogen_bonds_accepted": 1, "angle_from_the_leaving_atom": 69}, {"atoms": "Zr6–O9", "group": "OH", "length_ang": 2.069, "bond_order": 0.67, "charge": -0.88, "hydrogen_bonds_accepted": 1, "angle_from_the_leaving_atom": 78}, {"atoms": "Zr6–F10", "group": "F", "length_ang": 2.058, "bond_order": 0.54, "charge": -0.59, "hydrogen_bonds_accepted": 1, "angle_from_the_leaving_atom": 80}, {"atoms": "Zr6–O11", "group": "OH", "length_ang": 1.987, "bond_order": 0.9, "charge": -0.85, "hydrogen_bonds_accepted": 0, "angle_from_the_leaving_atom": 178}]}, {"point": "the products' complex", "molecules": "ZrH₉O₆⁺ + ZrH₆O₅F⁻ + 2 H₂O", "free_energy_at_25_C_kJ_per_mol": {"ωB97M-V": -123.3, "PBE0-D3(BJ)": -90.1, "r²SCAN-D4": -116.8, "LC-ωPBE-D3(BJ)": -118.1, "ωB97M-V in C-PCM": -169.0}, "energy_without_thermal_terms_by_ωB97M-V_kJ_per_mol": -202.5, "centre": "Zr6", "centre's_charge": 1.75, "centre's_neighbours": [{"atoms": "Zr6–O5", "group": "OH₂(Zr), which leaves", "length_ang": 3.882, "bond_order": 0, "charge": -0.72, "hydrogen_bonds_accepted": 0}, {"atoms": "Zr6–O7", "group": "OH", "length_ang": 2.145, "bond_order": 0.51, "charge": -0.84, "hydrogen_bonds_accepted": 2}, {"atoms": "Zr6–O8", "group": "OH", "length_ang": 2.063, "bond_order": 0.69, "charge": -0.83, "hydrogen_bonds_accepted": 1}, {"atoms": "Zr6–O9", "group": "OH", "length_ang": 2.084, "bond_order": 0.63, "charge": -0.86, "hydrogen_bonds_accepted": 1}, {"atoms": "Zr6–F10", "group": "F", "length_ang": 2.036, "bond_order": 0.6, "charge": -0.63, "hydrogen_bonds_accepted": 0}, {"atoms": "Zr6–O11", "group": "OH", "length_ang": 2.016, "bond_order": 0.84, "charge": -0.87, "hydrogen_bonds_accepted": 0}, {"atoms": "Zr6–O15", "group": "OH₂", "length_ang": 2.323, "bond_order": 0.31, "charge": -0.73, "hydrogen_bonds_accepted": 0}]}], "barrier": {"at_25_C_kJ_per_mol": {"ωB97M-V": 46.4, "PBE0-D3(BJ)": 38.5, "r²SCAN-D4": 40.5, "LC-ωPBE-D3(BJ)": 46.3, "ωB97M-V in C-PCM": 66.6}, "range_over_the_methods_kJ_per_mol": 28.1, "that_range_as_percent_of_ωB97M-V's_barrier": 61, "by_ωB97M-V_it_runs": "from intermediate 2 to saddle 4", "its_parts_by_ωB97M-V_kJ_per_mol": {"energy_in_a_vacuum": 47.0, "the_continuum": 1.3, "zero_point_energy": -2.0, "thermal_enthalpy": -1.4, "minus_T_times_entropy": 1.5}, "the_same_rise_by_the_structures'_B3LYP-D4_kJ_per_mol": 45.5}, "rates": [{"celsius": 25, "barrier_by_ωB97M-V_kJ_per_mol": 46.4, "log10_of_the_rate_per_second_with_1_mol_per_L_of_etchant": {"ωB97M-V": 4.7, "PBE0-D3(BJ)": 6.0, "r²SCAN-D4": 5.7, "LC-ωPBE-D3(BJ)": 4.7, "ωB97M-V in C-PCM": 1.1}}, {"celsius": 80, "barrier_by_ωB97M-V_kJ_per_mol": 47.5, "log10_of_the_rate_per_second_with_1_mol_per_L_of_etchant": {"ωB97M-V": 5.8, "PBE0-D3(BJ)": 7.1, "r²SCAN-D4": 6.8, "LC-ωPBE-D3(BJ)": 6.0, "ωB97M-V in C-PCM": 2.8}}], "another_path": {"mechanism": "binding first: the metal takes a new group, beside its waters or in place of one, and the bond breaks afterwards", "points": ["the reactants' complex", {"point": "saddle 5", "what": "Between the two ends of its descents, Zr6–F10 forms.", "unstable_mode_per_cm": "63i", "that_mode_mostly_changes": ["Zr6–F10"], "free_energy_at_25_C_kJ_per_mol": {"ωB97M-V": -80.4, "PBE0-D3(BJ)": -43.1, "r²SCAN-D4": -71.7, "LC-ωPBE-D3(BJ)": -72.7, "ωB97M-V in C-PCM": -117.4}, "energy_without_thermal_terms_by_ωB97M-V_kJ_per_mol": -171.6, "centre": "Zr6", "centre's_charge": 1.74, "centre's_neighbours": [{"atoms": "Zr6–O5", "group": "OH(Zr), which leaves", "length_ang": 2.183, "bond_order": 0.45, "charge": -0.82, "hydrogen_bonds_accepted": 0}, {"atoms": "Zr6–O7", "group": "OH₂", "length_ang": 2.371, "bond_order": 0.28, "charge": -0.73, "hydrogen_bonds_accepted": 0, "angle_from_the_leaving_atom": 82}, {"atoms": "Zr6–O8", "group": "OH₂", "length_ang": 2.322, "bond_order": 0.32, "charge": -0.75, "hydrogen_bonds_accepted": 0, "angle_from_the_leaving_atom": 79}, {"atoms": "Zr6–O9", "group": "OH", "length_ang": 2.059, "bond_order": 0.71, "charge": -0.86, "hydrogen_bonds_accepted": 1, "angle_from_the_leaving_atom": 91}, {"atoms": "Zr6–F10", "group": "F", "length_ang": 2.836, "bond_order": 0.1, "charge": -0.7, "hydrogen_bonds_accepted": 2, "angle_from_the_leaving_atom": 87}, {"atoms": "Zr6–O11", "group": "OH", "length_ang": 2.012, "bond_order": 0.85, "charge": -0.86, "hydrogen_bonds_accepted": 0, "angle_from_the_leaving_atom": 160}, {"atoms": "Zr6–O12", "group": "OH", "length_ang": 2.01, "bond_order": 0.87, "charge": -0.85, "hydrogen_bonds_accepted": 0, "angle_from_the_leaving_atom": 97}], "other_imaginary_modes_counted_as_real_per_cm": ["30i"]}, "intermediate 2", "saddle 3", "intermediate 3", "saddle 4", "the products' complex"], "barrier_at_25_C_kJ_per_mol": {"ωB97M-V": 46.4, "PBE0-D3(BJ)": 38.5, "r²SCAN-D4": 40.5, "LC-ωPBE-D3(BJ)": 46.3, "ωB97M-V in C-PCM": 66.6}}, "a_third_path": {"mechanism": "binding first: the metal takes a new group, beside its waters or in place of one, and the bond breaks afterwards", "points": ["the reactants' complex", "saddle 5", "intermediate 2", {"point": "saddle 6", "what": "Between the two ends of its descents, Zr6–O5 breaks.", "unstable_mode_per_cm": "103i", "that_mode_mostly_changes": ["O5–Zr6"], "free_energy_at_25_C_kJ_per_mol": {"ωB97M-V": -86.5, "PBE0-D3(BJ)": -59.0, "r²SCAN-D4": -81.8, "LC-ωPBE-D3(BJ)": -80.9, "ωB97M-V in C-PCM": -115.1}, "energy_without_thermal_terms_by_ωB97M-V_kJ_per_mol": -171.2, "centre": "Zr6", "centre's_charge": 1.84, "centre's_neighbours": [{"atoms": "Zr6–O5", "group": "OH(Zr), which leaves", "length_ang": 3.144, "bond_order": 0.06, "charge": -0.85, "hydrogen_bonds_accepted": 1}, {"atoms": "Zr6–O7", "group": "OH", "length_ang": 1.97, "bond_order": 0.95, "charge": -0.82, "hydrogen_bonds_accepted": 0, "angle_from_the_leaving_atom": 171}, {"atoms": "Zr6–O8", "group": "OH", "length_ang": 2.038, "bond_order": 0.72, "charge": -0.84, "hydrogen_bonds_accepted": 1, "angle_from_the_leaving_atom": 73}, {"atoms": "Zr6–O9", "group": "OH₂", "length_ang": 2.265, "bond_order": 0.35, "charge": -0.73, "hydrogen_bonds_accepted": 0, "angle_from_the_leaving_atom": 81}, {"atoms": "Zr6–F10", "group": "F", "length_ang": 2.007, "bond_order": 0.64, "charge": -0.56, "hydrogen_bonds_accepted": 1, "angle_from_the_leaving_atom": 86}, {"atoms": "Zr6–O11", "group": "OH", "length_ang": 2.031, "bond_order": 0.75, "charge": -0.84, "hydrogen_bonds_accepted": 1, "angle_from_the_leaving_atom": 67}]}, "the products' complex"], "barrier_at_25_C_kJ_per_mol": {"ωB97M-V": 53.6, "PBE0-D3(BJ)": 46.1, "r²SCAN-D4": 48.0, "LC-ωPBE-D3(BJ)": 53.1, "ωB97M-V in C-PCM": 77.9}}, "net_reaction": {"about": "That bond's reaction with the neutral reagent, between separate molecules in the continuum with no explicit water, each at 1 mol/L but for water, which is pure. Against eight measured equilibria, ωB97M-V's net reactions are 28 kJ/mol (109%) too favourable for the four in which HF replaces a borate's OH, and 6 (47%) off on average for the rest. Against the NBS tables (Wagman et al., J. Phys. Chem. Ref. Data 11, Suppl. 2, 1982), ωB97M-V in SMD hydrates a lone HF 14 kJ/mol (43%) too weakly, and a water 4 kJ/mol (16%) too strongly, which by itself makes the side with HF too high.", "smiles": "F + [OH][Zr]([OH])([OH])[O][Zr]([OH])([OH])[OH] >> [OH][Zr]([OH])([OH])[F] + [OH][Zr]([OH])([OH])[OH]", "free_energy_at_25_C_kJ_per_mol": {"ωB97M-V": -51.7, "PBE0-D3(BJ)": -47.3, "r²SCAN-D4": -50.2, "LC-ωPBE-D3(BJ)": -54.2, "CCSD(T)": -39.8, "ωB97M-V in C-PCM": -50.4}, "energy_without_thermal_terms_by_ωB97M-V_kJ_per_mol": -27.8}, "other_saddles_or_held_points": {"about": "These are the structures' own B3LYP-D4 energies, with no thermal terms, above the reactants' complex. None is on the paths above.", "list": [{"between": ["the reactants' complex", "intermediate 3"], "is_a_saddle": true, "energy_kJ_per_mol": 70.3, "changing_bonds_ang": ["Zr–F 3.06", "F–H 1.01", "O–H 1.43"]}]}, "starts_in_the_search": 9955, "doubts": ["Some of these results are doubtful; see the notes after them."], "series": ["M(OH)₃–OM(OH)₃, in which what changes is the element M", "Zr(OH)₃–OZr(OH)₃ with each etchant"], "structures_ang": {"the separate cluster": ["O -2.193 0.197 0.410", "Zr -0.830 1.626 0.613", "O -0.705 2.315 2.484", "O -1.152 3.175 -0.607", "O 0.803 0.642 0.095", "Zr 1.154 -1.198 -0.498", "O -0.678 -2.026 -0.481", "O 2.355 -2.143 0.782", "O 2.017 -1.304 -2.283", "H -1.859 -0.671 0.086", "H -0.730 1.782 3.292", "H -1.416 3.128 -1.537", "H -1.011 -2.685 -1.108", "H 2.250 -2.194 1.743", "H 1.997 -0.644 -2.992"], "the reactants' complex": ["O 1.184 -2.304 -1.898", "Zr 1.755 -1.286 -0.247", "O 2.579 0.325 -1.169", "O 3.375 -2.291 0.327", "O -0.018 -0.119 -0.029", "Zr -2.020 -0.467 -0.694", "O -2.026 -2.115 0.537", "O -3.946 -0.159 -1.059", "O -1.412 -1.355 -2.371", "F 0.033 1.321 2.163", "O -2.362 0.849 1.243", "O 0.891 2.470 -1.581", "O 0.835 3.526 0.979", "O -1.608 1.620 -1.580", "O 2.015 -0.337 1.876", "O 0.463 -2.832 0.905", "H 1.126 -3.270 -1.937", "H 3.520 0.444 -1.357", "H 3.906 -2.397 1.127", "H -2.751 -2.751 0.610", "H -4.687 0.430 -0.871", "H -0.503 -1.732 -2.358", "H 0.031 0.524 0.718", "H -1.527 1.112 1.719", "H -2.878 1.661 1.121", "H 1.513 1.707 -1.480", "H 0.900 2.908 -0.695", "H 0.145 4.197 1.093", "H 0.509 2.731 1.477", "H -2.038 1.867 -2.412", "H -0.648 1.930 -1.632", "H 2.217 -0.914 2.628", "H 1.299 0.294 2.166", "H 0.654 -2.956 1.847", "H -0.526 -2.633 0.832"], "saddle 1": ["O -0.936 0.046 -3.040", "Zr 0.513 0.397 -1.621", "O 0.824 2.335 -2.134", "O 0.430 -1.927 -1.335", "O -0.634 0.584 -0.052", "Zr -1.090 0.082 1.828", "O 0.233 1.722 2.679", "O 1.138 -0.726 1.844", "O -2.741 -1.179 0.851", "F -0.552 -2.466 0.917", "O -1.221 -1.085 3.475", "O -2.524 1.416 2.256", "O 2.370 2.311 1.257", "O 2.252 0.234 -0.438", "O -3.267 -0.497 -1.702", "O 1.993 -0.359 -3.309", "H -0.895 -0.529 -3.816", "H 1.620 -0.888 -4.033", "H 0.035 -2.194 -0.439", "H -0.229 2.558 2.843", "H 0.889 -1.647 1.610", "H -2.187 -1.989 0.734", "H 2.427 1.566 0.597", "H 1.279 -2.389 -1.404", "H -0.872 -1.948 3.730", "H 3.192 2.270 1.768", "H -2.821 1.665 3.143", "H 1.636 -0.398 1.044", "H 1.074 1.953 2.170", "H 3.087 -0.174 -0.707", "H 1.377 2.940 -1.620", "H -3.813 0.300 -1.776", "H -2.431 -0.283 -2.198", "H 2.809 -0.814 -3.041", "H -2.964 -0.883 -0.078"], "intermediate 1": ["O -0.048 2.284 -2.244", "Zr -0.593 0.047 -1.923", "O -2.564 0.441 -1.529", "O -0.626 -1.970 -1.506", "O -0.014 0.582 -0.094", "Zr 1.132 0.004 1.396", "O 2.761 -0.399 0.203", "O 1.583 1.926 1.928", "O -0.848 -0.119 2.563", "F 1.810 -0.889 3.109", "O 0.519 -2.182 0.880", "O 1.437 3.460 -0.331", "O -3.057 0.433 1.131", "O 1.729 -0.196 -2.222", "O -1.180 -2.825 2.997", "O -0.628 0.029 -3.956", "H 0.267 2.595 -3.106", "H -1.031 -1.028 2.895", "H -0.440 -2.661 -2.157", "H 2.036 -0.892 -2.822", "H 0.522 2.718 -1.547", "H -1.651 0.127 2.021", "H 2.178 2.193 2.643", "H -3.439 1.295 1.354", "H -0.103 -2.569 1.534", "H 2.347 3.607 -0.629", "H 0.066 -2.207 -0.015", "H 2.208 -0.329 -1.348", "H -3.296 0.343 -2.154", "H 3.357 -1.146 0.350", "H -2.912 0.459 0.145", "H -2.069 -3.191 2.866", "H -0.817 -3.300 3.761", "H -0.159 0.437 -4.695", "H 1.523 2.924 0.502"], "saddle 2": ["O 0.268 1.424 -2.055", "Zr 0.149 -0.846 -1.703", "O -2.103 -0.467 -1.809", "O 0.026 -2.778 -1.047", "O -0.245 -0.215 0.259", "Zr 0.701 -0.507 2.111", "O 2.639 -0.794 0.881", "O 1.787 -1.314 3.589", "O -0.976 -0.226 3.171", "F 1.338 1.412 2.190", "O 0.284 -2.665 1.534", "O 0.685 2.986 0.020", "O -2.441 0.848 0.316", "O 2.202 -0.793 -1.668", "O -1.935 3.400 0.674", "O -0.090 -1.068 -3.684", "H 0.783 1.756 -2.806", "H -2.470 -0.086 -2.620", "H -2.205 2.438 0.541", "H 2.562 -0.799 -0.128", "H 0.175 -3.580 -1.567", "H -1.761 0.236 2.843", "H 2.429 -2.020 3.734", "H -1.249 0.289 0.388", "H 0.191 -2.832 0.539", "H 0.989 2.443 0.778", "H -0.248 3.226 0.254", "H 2.712 -0.113 -2.130", "H -2.419 0.103 -1.008", "H 3.193 -1.549 1.127", "H 0.469 2.023 -1.267", "H -3.050 0.426 0.939", "H -2.438 3.903 0.016", "H -0.803 -0.900 -4.313", "H 0.853 -3.359 1.897"], "intermediate 2": ["O 0.769 1.693 -2.847", "Zr 0.170 -0.122 -2.253", "O -1.920 0.559 -1.598", "O -0.551 -2.099 -1.329", "O 0.518 0.397 -0.187", "Zr 1.264 -0.604 1.569", "O 2.329 -2.016 0.050", "O 3.040 0.359 1.524", "O 0.409 0.642 2.935", "F 1.856 -2.020 2.878", "O -0.446 -1.836 1.219", "O -0.296 2.973 0.261", "O -2.631 -0.254 0.786", "O 1.949 -1.147 -2.391", "O -1.820 1.927 2.287", "O -0.738 -0.651 -3.951", "H 1.167 2.384 -2.300", "H -2.645 0.378 -2.214", "H -1.431 -2.391 -1.608", "H 2.247 -1.717 -0.912", "H -0.553 -2.085 -0.308", "H 0.943 1.173 3.543", "H 3.879 0.216 1.068", "H -1.885 -0.869 1.009", "H -0.555 -2.654 1.726", "H -0.900 2.775 1.015", "H 0.271 1.341 -0.010", "H 2.738 -0.705 -2.737", "H -2.230 0.258 -0.682", "H 2.012 -2.932 0.066", "H -2.479 0.529 1.364", "H -1.011 1.459 2.645", "H -2.255 2.346 3.044", "H -1.620 -0.832 -4.300", "H 0.404 3.525 0.639"], "saddle 3": ["O 1.112 2.544 -2.296", "Zr 0.198 0.764 -2.216", "O -1.756 1.464 -1.911", "O -0.683 -1.123 -1.388", "O 0.569 1.053 0.164", "Zr 1.515 -0.317 1.747", "O 3.098 -0.253 0.087", "O 2.831 -1.407 2.763", "O -0.036 -0.203 3.079", "F 2.256 1.493 2.303", "O 0.573 -1.851 0.724", "O -2.505 -0.261 2.101", "O -1.666 1.828 0.660", "O 1.927 -0.413 -2.191", "O -3.193 -1.206 -0.394", "O -0.154 0.425 -4.167", "H 1.485 3.165 -1.659", "H -2.510 0.901 -2.138", "H -1.636 -1.128 -1.105", "H 3.822 -0.895 0.139", "H -0.173 -1.480 -0.583", "H -2.995 -0.957 0.539", "H 3.756 -1.656 2.636", "H -0.538 1.441 0.519", "H 0.934 -2.749 0.701", "H -1.602 -0.316 2.533", "H 1.110 1.858 0.225", "H 1.875 -1.357 -2.400", "H -1.935 1.737 -0.313", "H 2.691 -0.329 -0.850", "H -0.025 0.441 3.803", "H -3.519 -2.118 -0.350", "H -2.131 1.114 1.177", "H 0.452 -0.047 -4.755", "H -3.150 -0.162 2.817"], "intermediate 3": ["O -0.360 1.762 -2.554", "Zr -0.563 -0.123 -1.930", "O -2.507 0.091 -1.091", "O -0.642 -1.991 -0.681", "O 0.154 0.798 0.213", "Zr 1.576 -0.289 1.888", "O 2.884 -0.047 0.052", "O 1.299 -2.145 1.028", "O -0.137 -0.259 2.910", "F 2.212 1.644 2.157", "O 2.869 -0.945 3.265", "O 1.537 3.049 -0.040", "O -2.230 1.030 1.374", "O 1.476 -0.609 -1.991", "O -3.221 -2.136 0.197", "O -1.110 -0.967 -3.640", "H 0.027 2.536 -2.123", "H -3.133 0.598 -1.629", "H -1.506 -2.216 -0.258", "H 3.284 0.827 -0.082", "H 0.093 -2.109 0.006", "H -0.980 0.105 2.586", "H 2.020 -2.587 0.556", "H -0.690 1.031 0.695", "H 3.413 -0.396 3.848", "H 1.047 3.871 0.111", "H 0.591 1.678 0.009", "H 1.733 -1.488 -2.308", "H -2.522 0.720 0.470", "H 2.367 -0.271 -0.814", "H -2.601 1.917 1.495", "H -3.753 -2.738 -0.344", "H -3.162 -1.290 -0.324", "H -1.390 -1.859 -3.881", "H 1.925 2.811 0.830"], "saddle 4": ["O 0.113 0.101 -3.483", "Zr 1.374 -0.123 -1.944", "O 2.176 1.750 -1.974", "O 0.557 -2.115 -1.306", "O -0.369 0.536 -0.635", "Zr -1.032 -1.168 2.162", "O -0.408 0.710 2.706", "O -1.236 -2.369 0.475", "O -2.902 -0.455 1.640", "F 0.960 -1.631 1.931", "O -1.416 -2.122 3.862", "O -2.960 0.092 -0.967", "O 0.450 3.151 -0.444", "O 2.291 -0.208 0.140", "O 1.792 1.914 1.677", "O 2.812 -1.163 -2.822", "H -0.774 0.486 -3.464", "H 3.043 1.945 -1.588", "H -0.167 -2.235 -0.584", "H -1.058 1.425 2.761", "H 1.152 -2.878 -1.257", "H -3.351 0.205 2.188", "H -2.095 -2.374 0.028", "H -0.308 1.504 -0.461", "H -1.859 -2.980 3.937", "H -1.323 0.343 -0.863", "H -3.180 -0.722 -1.445", "H 1.871 -0.870 0.742", "H 1.098 2.821 -1.120", "H 2.206 0.645 0.661", "H 0.064 3.966 -0.797", "H 1.010 1.476 2.109", "H 1.381 2.544 1.049", "H 3.136 -2.067 -2.916", "H -3.049 -0.135 0.003"], "the products' complex": ["O 0.565 -0.369 -4.463", "Zr 1.408 -0.058 -2.665", "O 2.024 1.830 -2.967", "O 0.777 -2.041 -1.766", "O -0.721 0.428 -2.076", "Zr -1.425 -1.140 1.405", "O -1.482 0.740 0.373", "O -1.268 -2.370 -0.244", "O 0.644 -0.890 1.389", "F -3.455 -1.108 1.255", "O -1.437 -2.529 2.866", "O 0.017 2.394 3.316", "O 0.419 2.560 0.616", "O 1.721 0.447 -0.508", "O -1.647 0.312 3.205", "O 3.145 -1.011 -2.975", "H -0.325 -0.155 -4.772", "H 2.428 2.432 -2.328", "H -0.043 -2.174 -1.171", "H -2.338 1.193 0.370", "H 1.462 -2.648 -1.448", "H 1.244 -1.417 1.934", "H 0.847 2.156 3.758", "H -1.445 0.022 -2.576", "H -1.566 -2.513 3.823", "H -1.039 0.536 -1.113", "H -2.042 -2.723 -0.706", "H 1.340 -0.155 0.226", "H -0.360 1.936 0.500", "H 1.438 1.349 -0.226", "H 0.185 3.375 0.148", "H -1.021 1.092 3.265", "H -1.656 -0.099 4.083", "H 3.347 -1.953 -2.897", "H 0.261 2.550 2.370"], "saddle 5": ["O -0.828 0.064 -3.019", "Zr 1.086 0.191 -1.762", "O 1.211 2.093 -2.333", "O 0.410 -1.939 -1.380", "O -0.357 0.555 -0.167", "Zr -1.092 -0.234 1.730", "O 0.068 1.648 2.586", "O 1.140 -0.865 1.829", "O -2.499 -1.373 0.749", "F -0.192 -2.782 0.870", "O -1.105 -1.129 3.533", "O -2.576 1.097 1.986", "O 2.335 2.343 1.371", "O 2.475 0.177 -0.228", "O -3.040 -0.582 -1.751", "O 2.222 -0.625 -3.180", "H -1.685 -0.168 -2.538", "H 0.152 -2.316 -0.460", "H 0.859 -2.644 -1.869", "H 0.927 1.914 2.144", "H 0.985 -1.801 1.547", "H -2.128 -2.262 0.601", "H 2.200 3.131 0.824", "H -1.067 1.108 -0.534", "H -0.397 -1.587 4.006", "H 2.458 1.596 0.727", "H -2.426 1.976 2.363", "H 1.713 -0.474 1.110", "H 0.259 1.596 3.535", "H 3.357 -0.199 -0.362", "H 0.614 2.850 -2.375", "H -1.021 0.837 -3.571", "H -2.854 -0.850 -0.804", "H 2.452 -1.511 -3.488", "H -3.655 0.165 -1.689"], "saddle 6": ["O -0.158 -0.528 -3.468", "Zr 1.123 -0.316 -1.927", "O 1.829 1.584 -2.240", "O 0.541 -2.401 -1.151", "O -0.379 0.357 -0.642", "Zr -0.927 -1.073 2.104", "O -1.443 -1.712 3.894", "O -1.375 -2.424 0.646", "O -3.031 -0.385 1.623", "F 1.003 -1.617 2.052", "O -0.501 0.902 2.317", "O -2.970 0.120 -0.930", "O 1.355 3.593 -0.548", "O 2.340 -0.326 0.063", "O 1.964 1.883 1.530", "O 2.711 -1.270 -2.725", "H -1.104 -0.326 -3.458", "H 2.670 1.732 -2.695", "H 1.233 -3.037 -0.915", "H -1.849 -2.570 4.091", "H -0.180 -2.466 -0.452", "H -3.142 -0.140 0.646", "H -2.182 -2.387 0.112", "H -0.194 0.941 0.108", "H -1.142 1.613 2.175", "H -3.340 0.963 -1.230", "H -1.971 0.255 -0.893", "H 1.971 -0.967 0.707", "H 1.495 2.873 -1.226", "H 2.283 0.541 0.561", "H 0.411 3.805 -0.595", "H 1.723 2.567 0.859", "H 1.098 1.575 1.893", "H 3.515 -1.716 -2.433", "H -3.379 0.356 2.144"]}, "notes_on_the_results": {"doubts": ["For saddle 4: the surface is so flat that the vibrations don't confirm it as a saddle."]}, "run_times": ["search by a learned potential (OrbMol-v2) plus a model of solvation (35 atoms): 725 s on 32 vCPUs (AMD EPYC).", "convergence of saddles, with the descents to their ends, by B3LYP-D4 in C-PCM water, in PySCF, 15 runs (35 atoms): 669 to 2,378 s each on 16 vCPUs (AMD EPYC, Intel Xeon).", "relaxation of the lowest candidates by B3LYP-D4 in C-PCM water, in PySCF, 9 runs (35 atoms): 163 to 1,895 s each on 16 vCPUs (AMD EPYC, Intel Xeon).", "search by a learned potential (OrbMol-v2) plus a model of solvation, 6 runs (15 to 35 atoms): 187 to 3,303 s each on 16 vCPUs (AMD EPYC, Intel Xeon).", "vibrations by B3LYP-D4 in C-PCM water, in PySCF, 13 runs (35 atoms): 1,676 to 3,654 s each on 32 vCPUs (AMD EPYC, Intel Xeon).", "def2-TZVPD single points in PySCF, in four functionals in SMD water, and in ωB97M-V also in C-PCM and a vacuum, 20 runs (35 atoms): 1,260 to 2,079 s each on 8 vCPUs (AMD EPYC, Intel Xeon).", "relaxation of the lowest candidates by B3LYP-D4 in C-PCM water, in PySCF (15 atoms): 233 s on 8 vCPUs (AMD EPYC).", "vibrations by B3LYP-D4 in C-PCM water, in PySCF, 2 runs (15 to 20 atoms): 299 to 340 s each on 16 vCPUs (AMD EPYC, Intel Xeon).", "relaxation of the lowest candidates by B3LYP-D4 in C-PCM water, in PySCF, 8 runs (2 to 20 atoms): 12 to 297 s each on 4 vCPUs (AMD EPYC, Intel Xeon).", "search by a learned potential (OrbMol-v2) plus a model of solvation, 3 runs (2 to 9 atoms): 11 to 240 s each on 4 vCPUs (AMD EPYC).", "vibrations by B3LYP-D4 in C-PCM water, in PySCF, 3 runs (2 to 9 atoms): 7 to 133 s each on 4 vCPUs (AMD EPYC).", "def2-TZVPD single points in PySCF, in four functionals in SMD water, and in ωB97M-V also in C-PCM and a vacuum, 5 runs (2 to 20 atoms): 11 to 511 s each on 4 vCPUs (AMD EPYC)."]}